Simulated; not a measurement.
{"formula": "YAgOS", "space_group": "Pcca", "property": "Bader charges", "method": {"name": "r²SCAN, with Bader's analysis of the density", "program": "our DFT code", "known_error": "In our tests on over 100 crystals, our DFT code's and VASP's mean charges of an element differed by 0.01 e in the median, and by about 0.3 e at most, in perchlorates, where our DFT code's match a calculation with all the electrons."}, "notes": ["A Bader charge is not an oxidation state: in a salt it's usually smaller, and in an alloy it also counts how the atoms share the space.", "Our own script averages the atoms' charges, and gives any maximum of the density on a bond between two like atoms of a non-metal or metalloid to those atoms.", "The remaining notes are on the crystal's structure and ground state.", "r²SCAN puts Cu's and Ag's filled d levels too high, so such a compound's gap is typically 0.6 to 1.1 eV too narrow, and can close."], "values": {"mean_charges_e": {"Ag": 0.29, "Y": 2.18, "O": -1.41, "S": -1.07}, "mean_basin_volumes_Å3": {"Ag": 18.1, "Y": 13.5, "O": 12.5, "S": 25.3}}, "structure": {"cell": {"a": 5.407, "b": 9.302, "c": 5.518}, "sites": [["Ag", "4d", 0.25, 0, 0.1328], ["Y", "4c", 0, 0.3796, 0.25], ["O", "4e", 0.25, 0.5, 0.001], ["S", "4c", 0, 0.787, 0.25]], "relaxed_in": "r²SCAN", "starting_structure": "a calculated one from the Open Quantum Materials Database"}, "ground_state": {"method": "r²SCAN", "program": "our DFT code", "energy_above_hull_meV_per_atom": 52, "magnetic_order": "none"}, "notes_on_the_results": {"notes": ["The remaining notes are on the crystal's structure and ground state.", "The crystal's relaxation began in space group Pba2 with 16 atoms in the primitive cell, and ended within 0.03 Å of the higher symmetry of space group Pcca."]}, "run_times": {"this_property": ["Our DFT code, r²SCAN single point with Bader charges (16 atoms, 150 k-points): 41 s on 4 vCPUs (Intel Xeon)."]}}